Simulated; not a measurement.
{"formula": "CsBiIn2Br6", "space_group": "R3", "property": "effective masses", "method": {"name": "r²SCAN+rVV10 without spin–orbit coupling or phonons, as the bare bands' conductivity masses, averaged over each edge's carriers at 300 K", "program": "The DFT code and BoltzTraP2 26.3.1", "known_error": "Without spin–orbit coupling, masses in compounds of Tl, Pb, Bi, Po or At can be far off, and in our tests on two lead chalcogenides were about four times the measured ones or more."}, "notes": ["A carrier's mass is the harmonic mean over directions.", "The distance to the next band is the least at one k-point, among the states within 0.1 eV of the edge.", "Spin–orbit coupling on its heavy atoms can change the masses markedly.", "Coordinates of k are in the reciprocal axes of the conventional cell.", "The remaining notes are on the crystal's structure and ground state.", "Without spin–orbit coupling, the gap in r²SCAN+rVV10 of a compound of Pb, Bi or Po can be far wider than the real one, as it is in PbTe and Bi₂Te₃.", "With spin–orbit coupling a gap in r²SCAN+rVV10 is usually too narrow, so it needn't be nearer the real one than the gap without."], "structure": {"cell": {"a": 7.888, "c": 22.164}, "sites": [["Cs", "3a", 0, 0, 0], ["Bi", "3a", 0, 0, 0.4806], ["In", "3a", 0, 0, 0.2957], ["In", "3a", 0, 0, 0.8184], ["Br", "9b", -0.0466, 0.2677, 0.5532], ["Br", "9b", 0.005, 0.5826, 0.066]], "relaxed_in": "r²SCAN+rVV10", "starting_structure": "a calculated one from the Alexandria database"}, "values": {"electron_mass_mₑ": 1.3, "electron_masses_by_direction_mₑ": {"in the ab plane": 1.1, "along c": 2.0}, "electron_density_of_states_mass_mₑ": 3.6, "effective_density_of_conduction_states_at_300_K_per_cm3": 1.7e+20, "conduction_bottom_at": "near k = (0.11, 0.11, 0.83)", "distance_to_the_next_conduction_band_eV": 0.04, "hole_mass_mₑ": 0.76, "hole_masses_by_direction_mₑ": {"in the ab plane": 0.64, "along c": 1.2}, "hole_density_of_states_mass_mₑ": 0.75, "effective_density_of_valence_states_at_300_K_per_cm3": 1.6e+19, "valence_top_at": "Γ", "distance_to_the_next_valence_band_eV": 1.4}, "ground_state": {"method": "r²SCAN+rVV10", "program": "dft", "energy_above_hull_meV_per_atom": 134, "magnetic_order": "none"}, "run_times": {"this_property": ["r²SCAN+rVV10 single point with band energies, 3 runs (10 atoms, 25 k-points): from 8 s (bands at 1 k-point) to 17 s (bands at 30 k-points) on 4 vCPUs (Intel Xeon), summing to 34 s.", "r²SCAN+rVV10 single point with band energies, 4 runs (10 atoms, 25 k-points): from 36 s (bands at 262 k-points) to 41 s (bands at 320 k-points) on 16 vCPUs (Intel Xeon), summing to 2.6 min.", "BoltzTraP2, band interpolation and Boltzmann transport (10 atoms, 4 bands, 487 irreducible k-points): 21 s on 4 vCPUs (Intel Xeon).", "Together these used 45 vCPU-minutes."]}}